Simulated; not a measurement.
{"formula": "CaV2O6", "space_group": "Pmn2_1", "property": "band gap under pressure", "method": {"name": "r²SCAN, from cells of slightly less and more volume with the shape and atoms relaxed, at 0 K", "program": "dft", "known_error": "In our tests of r²SCAN on nine mostly stiff crystals without moments, the gap's dE/d ln V was on average 1.0 eV from the measured one and its dE/dP 7 meV per GPa, though a soft crystal's error per GPa can be many times that."}, "notes": ["The remaining notes are on the crystal's structure and ground state.", "In our tests on thirteen oxides of pentavalent V, the gap in r²SCAN was from 13% narrower than the measured one to 30% wider, and more often wider."], "caution": "Some of these results are doubtful; see the notes after them.", "values": {"gap_slope_with_pressure_meV_per_GPa": -52.0, "gap_slope_with_log_volume_eV": 1.56, "least_direct_gap_slope_with_log_volume_eV": -0.05, "hydrostatic_bulk_modulus_GPa": 30.0}, "measured": ["Measured on CaV2O6 (C2/m): bulk modulus 49.1 GPa (powder, high-pressure synchrotron X-ray diffraction)."], "structure": {"cell": {"a": 6.465, "b": 6.108, "c": 6.136}, "sites": [["Ca", "2a", 0, 0.1577, 0], ["V", "4b", 0.2493, 0.7, 0.0089], ["O", "2a", 0, 0.2473, 0.6306], ["O", "2a", 0, 0.7733, 0.1224], ["O", "4b", 0.2429, 0.1303, 0.2984], ["O", "4b", 0.242, 0.45, 0.9119]], "relaxed_in": "r²SCAN", "starting_structure": "a calculated one from the Alexandria database"}, "ground_state": {"method": "r²SCAN", "program": "dft", "energy_above_hull_meV_per_atom": 72, "band_gap_eV": 2.8, "magnetic_order": "none"}, "notes_on_the_results": {"notes": ["With 2% less and more volume (steps of 0.02 in ln V), and the shape and atoms relaxed, the pressure changes by +0.60 and −0.60 GPa, which is a bulk modulus of 30.0 GPa. Each 1% of volume changes a by −0.34%, b by 0.46% and c by 0.88%.", "The r²SCAN gap changes by −27 meV when squeezed and by +35 meV when stretched, so dE/d ln V is 1.56 eV and dE/dP is −52.0 meV per GPa.", "The least direct gap changes by −1 meV when squeezed and by −3 meV when stretched, so its dE/d ln V is −0.05 eV and its dE/dP is 1.5 meV per GPa. The two sides differ, so that slope is rough.", "Its elastic constants didn't settle whether the structure is mechanically stable, and these results are for it with its symmetry kept.", "A slope of under 1 eV in the volume is within the method's error, so even its sign is unsure.", "The remaining notes are on the crystal's structure and ground state.", "The crystal lies 72 meV per atom above another structure of this formula, one from the Materials Project in space group C2/m."]}, "run_times": {"this_property": ["r²SCAN relaxation in a fixed cell, 8 runs (18 atoms, 150 k-points): from 20 s (4 steps) to 45 s (6 steps) on 16 vCPUs (Intel Xeon), summing to 4.1 min.", "r²SCAN single point with band energies, 3 runs (18 atoms, 36 k-points, bands at 43 k-points): 33 to 35 s each on 4 vCPUs (Intel Xeon), summing to 1.7 min.", "Together these used 72 vCPU-minutes."]}}